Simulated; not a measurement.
{"material": "amorphous Ti₀.₈Sc₀.₂O₁.₃₈N₀.₃₅ on GaN", "family": "amorphous insulators on GaN and silicon carbide", "design": {"channel": "GaN", "host": "Ti", "guest": "Sc", "share": 0.2, "nitrogen": 0.2}, "what": "one periodic stack of amorphous Ti₀.₈Sc₀.₂O₁.₃₈N₀.₃₅ and GaN(0001), with two interfaces", "formula": "Ga120Sc8Ti33H18N136O63", "method": "Quenched from the melt with the learned potential PET-MAD, and partly relaxed in r²SCAN with the channel's inner planes held. The barriers use this stack's line-up, HSE06 edges for the channel, and dielectric-dependent PBE0 edges for the vibrating glass. The channel is two mirrored halves, whose backs are capped with hydrogen and face each other across a gap.", "check_against_measurements": {"summary": "Barriers for holes were compared with 18 photoemission values from three groups, mostly of simple oxides on GaN. A change of insulator within one group's values was 0.63 eV off, against 1.03 eV for predicting no change, but among the metal oxides alone it was hardly better than predicting no change. Barriers for electrons failed the same check (1.6 eV off, no better than no change), and oxynitrides, the interface's own dipole and the other properties are unchecked.", "properties": {"barrier for holes": {"bar": "missed, with an error in a change of 0.63 eV, where 0.5 was allowed and predicting no change gives 1.03", "least_change_taken_as_resolved": "0.65 eV"}}, "failed": {"barrier for electrons": "an error in a change of 1.63 eV, against a bar of 0.50 and 1.60 for predicting no change"}}, "known_limit": "Against 12 measured cases on GaN and SiC, ten of this method's conduction edges were within about 0.8 eV, as often high as low. MgO's was about 3 eV too low, and that of an oxide of Al and Ti 1.5 eV too high. So a change in the barrier for electrons between insulators was no better than predicting none.", "caveats": ["By our own rule, a cell is partly crystallised if its cations' strongest Bragg peak is over half a perfect crystal's. Glassy ones have 0.15 to 0.4 of it, and some lie between.", "The hybrid's gaps of these glasses can miss those of real films by about 2 eV either way. Silica's is 9.9 eV against a measured 8.9 (Afanas'ev and Stesmans, 2000), and MgO's barriers on GaN are 2.3 eV for holes and 0.1 for electrons, against a measured 1.2 and 2.8 (Supardan and colleagues, 2019)."], "against_photoemission": "This very pair wasn't compared. In the check's TiO₂ on GaN, the insulator's conduction edge over the channel's valence edge is 0.53 eV above one group's measured value, and the barrier for holes is 0.34 eV above one group's measured value. Nitrogen moves the valence edge, and this design may miss by another amount.", "quench_ps": 14.1, "partly_crystallised": false, "strongest_bragg_peak_of_the_cations": 0.274, "barriers_ev": {"electrons": 0.51, "holes": -0.143}, "r2scan_gap_at_one_k_point_ev": 2.205, "largest_force_left_ev_angstrom": 0.104, "structure_from_learned_potential": {"lattice_angstrom": [[9.567, 5.524, 0.0], [-9.567, 5.524, 0.0], [0.0, 0.0, 46.077]], "sites_fractional": [["Ga", 0.9905, 0.4976, 0.607], ["Ga", 0.162, 0.835, 0.6081], ["Ga", 0.9941, 0.0008, 0.6095], ["Ga", 0.1583, 0.3324, 0.6083], ["Ga", 0.3241, 0.6622, 0.6077], ["Ga", 0.3273, 0.168, 0.6099], ["Ga", 0.4905, 0.4971, 0.6109], ["Ga", 0.6561, 0.8298, 0.6086], ["Ga", 0.4943, 0.9997, 0.6068], ["Ga", 0.6594, 0.3325, 0.61], ["Ga", 0.8262, 0.6662, 0.6093], ["Ga", 0.8255, 0.1638, 0.6081], ["N", 0.16, 0.6668, 0.5946], ["N", 0.3278, 0.0014, 0.5949], ["N", 0.1605, 0.1665, 0.5952], ["N", 0.3257, 0.497, 0.5944], ["N", 0.4908, 0.8307, 0.5943], ["N", 0.494, 0.3326, 0.5955], ["N", 0.6581, 0.6635, 0.5959], ["N", 0.8261, 0.9968, 0.5951], ["N", 0.6613, 0.1673, 0.5947], ["N", 0.8229, 0.498, 0.5946], ["N", 0.9947, 0.835, 0.5952], ["N", 0.9921, 0.3304, 0.5942], ["Ga", 0.1662, 0.6669, 0.5523], ["Ga", 0.3325, 0.0006, 0.5525], ["Ga", 0.1661, 0.1666, 0.5528], ["Ga", 0.3328, 0.4994, 0.5525], ["Ga", 0.4991, 0.8329, 0.5522], ["Ga", 0.4994, 0.3334, 0.5532], ["Ga", 0.6653, 0.6657, 0.5532], ["Ga", 0.8328, 0.9996, 0.5527], ["Ga", 0.6665, 0.1676, 0.5524], ["Ga", 0.8313, 0.4995, 0.5525], ["Ga", 0.9991, 0.8337, 0.5528], ["Ga", 0.9994, 0.3328, 0.5521], ["N", 0.0, 0.5, 0.5387], ["N", 0.1667, 0.8333, 0.5387], ["N", 0.0, 0.0, 0.5387], ["N", 0.1667, 0.3333, 0.5387], ["N", 0.3333, 0.6667, 0.5387], ["N", 0.3333, 0.1667, 0.5387], ["N", 0.5, 0.5, 0.5387], ["N", 0.6667, 0.8333, 0.5387], ["N", 0.5, 0.0, 0.5387], ["N", 0.6667, 0.3333, 0.5387], ["N", 0.8333, 0.6667, 0.5387], ["N", 0.8333, 0.1667, 0.5387], ["Ga", 0.0, 0.5, 0.4962], ["Ga", 0.1667, 0.8333, 0.4962], ["Ga", 0.0, 0.0, 0.4962], ["Ga", 0.1667, 0.3333, 0.4962], ["Ga", 0.3333, 0.6667, 0.4962], ["Ga", 0.3333, 0.1667, 0.4962], ["Ga", 0.5, 0.5, 0.4962], ["Ga", 0.6667, 0.8333, 0.4962], ["Ga", 0.5, 0.0, 0.4962], ["Ga", 0.6667, 0.3333, 0.4962], ["Ga", 0.8333, 0.6667, 0.4962], ["Ga", 0.8333, 0.1667, 0.4962], ["N", 0.1667, 0.6667, 0.4823], ["N", 0.3333, 1.0, 0.4823], ["N", 0.1667, 0.1667, 0.4823], ["N", 0.3333, 0.5, 0.4823], ["N", 0.5, 0.8333, 0.4823], ["N", 0.5, 0.3333, 0.4823], ["N", 0.6667, 0.6667, 0.4823], ["N", 0.8333, 1.0, 0.4823], ["N", 0.6667, 0.1667, 0.4823], ["N", 0.8333, 0.5, 0.4823], ["N", 0.0, 0.8333, 0.4823], ["N", 1.0, 0.3333, 0.4823], ["Ga", 0.1667, 0.6667, 0.4398], ["Ga", 0.3333, 1.0, 0.4398], ["Ga", 0.1667, 0.1667, 0.4398], ["Ga", 0.3333, 0.5, 0.4398], ["Ga", 0.5, 0.8333, 0.4398], ["Ga", 0.5, 0.3333, 0.4398], ["Ga", 0.6667, 0.6667, 0.4398], ["Ga", 0.8333, 1.0, 0.4398], ["Ga", 0.6667, 0.1667, 0.4398], ["Ga", 0.8333, 0.5, 0.4398], ["Ga", 0.0, 0.8333, 0.4398], ["Ga", 1.0, 0.3333, 0.4398], ["N", 0.0, 0.5, 0.4259], ["N", 0.1667, 0.8333, 0.4259], ["N", 0.0, 0.0, 0.4259], ["N", 0.1667, 0.3333, 0.4259], ["N", 0.3333, 0.6667, 0.4259], ["N", 0.3333, 0.1667, 0.4259], ["N", 0.5, 0.5, 0.4259], ["N", 0.6667, 0.8333, 0.4259], ["N", 0.5, 0.0, 0.4259], ["N", 0.6667, 0.3333, 0.4259], ["N", 0.8333, 0.6667, 0.4259], ["N", 0.8333, 0.1667, 0.4259], ["Ga", 0.0, 0.5, 0.3835], ["Ga", 0.1667, 0.8333, 0.3835], ["Ga", 0.0, 0.0, 0.3835], ["Ga", 0.1667, 0.3333, 0.3835], ["Ga", 0.3333, 0.6667, 0.3835], ["Ga", 0.3333, 0.1667, 0.3835], ["Ga", 0.5, 0.5, 0.3835], ["Ga", 0.6667, 0.8333, 0.3835], ["Ga", 0.5, 0.0, 0.3835], ["Ga", 0.6667, 0.3333, 0.3835], ["Ga", 0.8333, 0.6667, 0.3835], ["Ga", 0.8333, 0.1667, 0.3835], ["N", 0.1667, 0.6667, 0.3696], ["N", 0.3333, 1.0, 0.3696], ["N", 0.1667, 0.1667, 0.3696], ["N", 0.3333, 0.5, 0.3696], ["N", 0.5, 0.8333, 0.3696], ["N", 0.5, 0.3333, 0.3696], ["N", 0.6667, 0.6667, 0.3696], ["N", 0.8333, 1.0, 0.3696], ["N", 0.6667, 0.1667, 0.3696], ["N", 0.8333, 0.5, 0.3696], ["N", 0.0, 0.8333, 0.3696], ["N", 1.0, 0.3333, 0.3696], ["H", 0.3333, 1.0, 0.3474], ["H", 0.1667, 0.1667, 0.3474], ["H", 0.3333, 0.5, 0.3474], ["H", 0.5, 0.8333, 0.3474], ["H", 0.6667, 0.6667, 0.3474], ["H", 0.6667, 0.1667, 0.3474], ["H", 0.8333, 0.5, 0.3474], ["H", 0.0, 0.8333, 0.3474], ["H", 1.0, 0.3333, 0.3474], ["Ga", 0.0026, 0.5033, 0.0016], ["Ga", 0.17, 0.834, 0.9989], ["Ga", 0.0048, 0.0036, 1.0], ["Ga", 0.1696, 0.3344, 0.0016], ["Ga", 0.3362, 0.671, 0.0009], ["Ga", 0.3344, 0.1702, 0.9995], ["Ga", 0.5029, 0.5057, 0.9945], ["Ga", 0.6726, 0.8367, 0.004], ["Ga", 0.5015, 0.0018, 0.0072], ["Ga", 0.6699, 0.3422, 0.997], ["Ga", 0.8353, 0.6696, 0.9988], ["Ga", 0.8382, 0.1684, 0.9991], ["N", 0.1704, 0.6698, 0.0143], ["N", 0.3351, 0.0033, 0.0141], ["N", 0.1692, 0.1679, 0.0149], ["N", 0.3389, 0.5037, 0.0128], ["N", 0.5041, 0.8376, 0.016], ["N", 0.5019, 0.3393, 0.0115], ["N", 0.6665, 0.6646, 0.0137], ["N", 0.8394, 0.0058, 0.0148], ["N", 0.6701, 0.1726, 0.0114], ["N", 0.8346, 0.5028, 0.0136], ["N", 0.0031, 0.8348, 0.0128], ["N", 0.0001, 0.3334, 0.0147], ["Ga", 0.1671, 0.6671, 0.0565], ["Ga", 0.3315, 0.0003, 0.057], ["Ga", 0.1667, 0.1666, 0.0567], ["Ga", 0.3353, 0.5003, 0.0557], ["Ga", 0.5001, 0.8325, 0.0581], ["Ga", 0.5004, 0.3352, 0.0549], ["Ga", 0.6661, 0.6643, 0.056], ["Ga", 0.8352, 0.0017, 0.0568], ["Ga", 0.6695, 0.1699, 0.0564], ["Ga", 0.8334, 0.5006, 0.056], ["Ga", 0.9999, 0.8331, 0.0557], ["Ga", 0.0003, 0.3333, 0.0566], ["N", 0.0, 0.5, 0.0703], ["N", 0.1667, 0.8333, 0.0703], ["N", 0.0, 0.0, 0.0703], ["N", 0.1667, 0.3333, 0.0703], ["N", 0.3333, 0.6667, 0.0703], ["N", 0.3333, 0.1667, 0.0703], ["N", 0.5, 0.5, 0.0703], ["N", 0.6667, 0.8333, 0.0703], ["N", 0.5, 0.0, 0.0703], ["N", 0.6667, 0.3333, 0.0703], ["N", 0.8333, 0.6667, 0.0703], ["N", 0.8333, 0.1667, 0.0703], ["Ga", 0.0, 0.5, 0.1127], ["Ga", 0.1667, 0.8333, 0.1127], ["Ga", 0.0, 0.0, 0.1127], ["Ga", 0.1667, 0.3333, 0.1127], ["Ga", 0.3333, 0.6667, 0.1127], ["Ga", 0.3333, 0.1667, 0.1127], ["Ga", 0.5, 0.5, 0.1127], ["Ga", 0.6667, 0.8333, 0.1127], ["Ga", 0.5, 0.0, 0.1127], ["Ga", 0.6667, 0.3333, 0.1127], ["Ga", 0.8333, 0.6667, 0.1127], ["Ga", 0.8333, 0.1667, 0.1127], ["N", 0.1667, 0.6667, 0.1266], ["N", 0.3333, 1.0, 0.1266], ["N", 0.1667, 0.1667, 0.1266], ["N", 0.3333, 0.5, 0.1266], ["N", 0.5, 0.8333, 0.1266], ["N", 0.5, 0.3333, 0.1266], ["N", 0.6667, 0.6667, 0.1266], ["N", 0.8333, 1.0, 0.1266], ["N", 0.6667, 0.1667, 0.1266], ["N", 0.8333, 0.5, 0.1266], ["N", 0.0, 0.8333, 0.1266], ["N", 1.0, 0.3333, 0.1266], ["Ga", 0.1667, 0.6667, 0.1691], ["Ga", 0.3333, 1.0, 0.1691], ["Ga", 0.1667, 0.1667, 0.1691], ["Ga", 0.3333, 0.5, 0.1691], ["Ga", 0.5, 0.8333, 0.1691], ["Ga", 0.5, 0.3333, 0.1691], ["Ga", 0.6667, 0.6667, 0.1691], ["Ga", 0.8333, 1.0, 0.1691], ["Ga", 0.6667, 0.1667, 0.1691], ["Ga", 0.8333, 0.5, 0.1691], ["Ga", 0.0, 0.8333, 0.1691], ["Ga", 1.0, 0.3333, 0.1691], ["N", 0.0, 0.5, 0.183], ["N", 0.1667, 0.8333, 0.183], ["N", 0.0, 0.0, 0.183], ["N", 0.1667, 0.3333, 0.183], ["N", 0.3333, 0.6667, 0.183], ["N", 0.3333, 0.1667, 0.183], ["N", 0.5, 0.5, 0.183], ["N", 0.6667, 0.8333, 0.183], ["N", 0.5, 0.0, 0.183], ["N", 0.6667, 0.3333, 0.183], ["N", 0.8333, 0.6667, 0.183], ["N", 0.8333, 0.1667, 0.183], ["Ga", 0.0, 0.5, 0.2255], ["Ga", 0.1667, 0.8333, 0.2255], ["Ga", 0.0, 0.0, 0.2255], ["Ga", 0.1667, 0.3333, 0.2255], ["Ga", 0.3333, 0.6667, 0.2255], ["Ga", 0.3333, 0.1667, 0.2255], ["Ga", 0.5, 0.5, 0.2255], ["Ga", 0.6667, 0.8333, 0.2255], ["Ga", 0.5, 0.0, 0.2255], ["Ga", 0.6667, 0.3333, 0.2255], ["Ga", 0.8333, 0.6667, 0.2255], ["Ga", 0.8333, 0.1667, 0.2255], ["N", 0.1667, 0.6667, 0.2394], ["N", 0.3333, 1.0, 0.2394], ["N", 0.1667, 0.1667, 0.2394], ["N", 0.3333, 0.5, 0.2394], ["N", 0.5, 0.8333, 0.2394], ["N", 0.5, 0.3333, 0.2394], ["N", 0.6667, 0.6667, 0.2394], ["N", 0.8333, 1.0, 0.2394], ["N", 0.6667, 0.1667, 0.2394], ["N", 0.8333, 0.5, 0.2394], ["N", 0.0, 0.8333, 0.2394], ["N", 1.0, 0.3333, 0.2394], ["H", 0.3333, 1.0, 0.2615], ["H", 0.1667, 0.1667, 0.2615], ["H", 0.3333, 0.5, 0.2615], ["H", 0.5, 0.8333, 0.2615], ["H", 0.6667, 0.6667, 0.2615], ["H", 0.6667, 0.1667, 0.2615], ["H", 0.8333, 0.5, 0.2615], ["H", 0.0, 0.8333, 0.2615], ["H", 1.0, 0.3333, 0.2615], ["O", 0.6498, 0.8578, 0.9134], ["Ti", 0.5118, 0.8498, 0.8882], ["O", 0.8232, 0.1137, 0.8103], ["O", 0.4505, 0.8002, 0.745], ["N", 0.4509, 0.4717, 0.6511], ["O", 0.5441, 0.0321, 0.8069], ["Ti", 0.9795, 0.3561, 0.6676], ["O", 0.8926, 0.9192, 0.8468], ["O", 0.2702, 0.2844, 0.9107], ["O", 0.6173, 0.8528, 0.8107], ["O", 0.3141, 0.989, 0.7542], ["N", 0.1428, 0.6833, 0.9024], ["Ti", 0.9826, 0.6213, 0.8788], ["Ti", 0.4216, 0.466, 0.914], ["Ti", 0.7149, 0.5194, 0.9352], ["N", 0.994, 0.0708, 0.9038], ["O", 0.0048, 0.0109, 0.9597], ["O", 0.7069, 0.8791, 0.759], ["Sc", 0.8939, 0.9555, 0.7383], ["Ti", 0.8957, 0.4744, 0.7843], ["O", 0.3884, 0.7148, 0.9629], ["Ti", 0.7907, 0.1502, 0.7219], ["N", 0.1781, 0.9779, 0.9094], ["Ti", 0.5875, 0.6716, 0.798], ["O", 0.5373, 0.6022, 0.7577], ["O", 0.5755, 0.485, 0.8936], ["Ti", 0.9909, 0.6637, 0.6646], ["Ti", 0.6974, 0.0173, 0.7829], ["Sc", 0.4646, 0.9852, 0.7286], ["N", 0.2355, 0.4902, 0.7495], ["Ti", 0.6374, 0.1535, 0.6706], ["O", 0.5925, 0.303, 0.8476], ["Ti", 0.1043, 0.2554, 0.8866], ["O", 0.8135, 0.5924, 0.8453], ["O", 0.393, 0.6526, 0.8004], ["O", 0.7495, 0.8177, 0.7087], ["O", 0.2796, 0.8015, 0.7978], ["O", 0.0514, 0.5239, 0.8568], ["O", 0.0989, 0.924, 0.8097], ["Ti", 0.5612, 0.2116, 0.8124], ["O", 0.8115, 0.2838, 0.6951], ["N", 0.52, 0.5372, 0.9504], ["N", 0.301, 0.153, 0.6512], ["N", 0.403, 0.625, 0.9054], ["Sc", 0.2057, 0.1429, 0.8136], ["O", 0.8925, 0.1351, 0.7566], ["O", 0.9135, 0.4249, 0.7478], ["O", 0.6397, 0.8422, 0.6481], ["N", 0.6436, 0.0092, 0.6978], ["O", 0.9265, 0.1027, 0.7044], ["Ti", 0.053, 0.5553, 0.7228], ["Sc", 0.0811, 0.3082, 0.7704], ["O", 0.133, 0.2764, 0.8095], ["Ti", 0.1704, 0.1093, 0.9346], ["O", 0.3385, 0.868, 0.6949], ["O", 0.0262, 0.7978, 0.8634], ["Ti", 0.2411, 0.8553, 0.9228], ["Ti", 0.0628, 0.9776, 0.878], ["O", 0.2217, 0.4255, 0.8601], ["O", 0.8383, 0.5406, 0.9048], ["O", 0.1364, 0.3327, 0.6495], ["Ti", 0.3254, 0.498, 0.6704], ["Ti", 0.1318, 0.8311, 0.7765], ["O", 0.4272, 0.917, 0.9106], ["Ti", 0.5255, 0.719, 0.9425], ["O", 0.8466, 0.6745, 0.6488], ["Ti", 0.0696, 0.3743, 0.836], ["N", 0.955, 0.2229, 0.8585], ["Ti", 0.5808, 0.7391, 0.73], ["Sc", 0.8014, 0.9631, 0.6734], ["O", 0.8562, 0.171, 0.9575], ["Ti", 0.9202, 0.778, 0.8253], ["Ti", 0.2075, 0.5613, 0.8878], ["O", 0.8147, 0.1662, 0.6488], ["O", 0.3064, 0.1525, 0.9605], ["Ti", 0.213, 0.0646, 0.7391], ["N", 0.0888, 0.3956, 0.9083], ["O", 0.1605, 0.8357, 0.6494], ["O", 0.9897, 0.0256, 0.6501], ["O", 0.5522, 0.5419, 0.8269], ["N", 0.9778, 0.4948, 0.6476], ["O", 0.153, 0.6939, 0.7514], ["N", 0.0506, 0.9174, 0.7532], ["Ti", 0.0193, 0.3493, 0.9461], ["O", 0.687, 0.8474, 0.9646], ["O", 0.4965, 0.3908, 0.7196], ["Ti", 0.8189, 0.0423, 0.8465], ["O", 0.6304, 0.3033, 0.6506], ["O", 0.0078, 0.4874, 0.9623], ["O", 0.1076, 0.4631, 0.6953], ["O", 0.8211, 0.659, 0.9587], ["O", 0.4528, 0.6498, 0.6983], ["O", 0.327, 0.6495, 0.6481], ["Ti", 0.2983, 0.6623, 0.7662], ["Ti", 0.3467, 0.395, 0.7353], ["N", 0.2273, 0.2316, 0.7551], ["O", 0.649, 0.1033, 0.7519], ["O", 0.7778, 0.7437, 0.8009], ["O", 0.1562, 0.3263, 0.9618], ["O", 0.2031, 0.8375, 0.9604], ["N", 0.9814, 0.6425, 0.7029], ["O", 0.3997, 0.1967, 0.8043], ["O", 0.7156, 0.3526, 0.7937], ["O", 0.4946, 0.0008, 0.6476], ["O", 0.0178, 0.4258, 0.7993], ["Sc", 0.4793, 0.3288, 0.6788], ["O", 0.2707, 0.3286, 0.6951], ["Ti", 0.4288, 0.8256, 0.819], ["Ti", 0.1548, 0.1533, 0.672], ["Ti", 0.6309, 0.4798, 0.8543], ["O", 0.6536, 0.9854, 0.8651], ["O", 0.4834, 0.1405, 0.6942], ["O", 0.3828, 0.7673, 0.8561], ["Ti", 0.2904, 0.9885, 0.6748], ["Sc", 0.8341, 0.9938, 0.9372], ["N", 0.1754, 0.0299, 0.6977], ["Sc", 0.4684, 0.8191, 0.6715], ["O", 0.6731, 0.3711, 0.9572], ["O", 0.1734, 0.1331, 0.8572], ["O", 0.969, 0.667, 0.793]]}, "structure_after_r2scan": {"lattice_angstrom": [[9.567, 5.524, 0.0], [-9.567, 5.524, 0.0], [0.0, 0.0, 46.077]], "sites_fractional": [["Ga", 0.9937, 0.4988, 0.6078], ["Ga", 0.1664, 0.8346, 0.608], ["Ga", 0.9988, 0.0017, 0.609], ["Ga", 0.1604, 0.3332, 0.6085], ["Ga", 0.328, 0.6613, 0.6083], ["Ga", 0.3298, 0.1665, 0.6103], ["Ga", 0.4935, 0.4953, 0.611], ["Ga", 0.6618, 0.8315, 0.6091], ["Ga", 0.4974, 0.999, 0.6074], ["Ga", 0.6611, 0.33, 0.611], ["Ga", 0.8299, 0.6698, 0.6099], ["Ga", 0.8281, 0.1657, 0.6077], ["N", 0.1637, 0.666, 0.5948], ["N", 0.3313, 0.0009, 0.5949], ["N", 0.1642, 0.168, 0.5953], ["N", 0.329, 0.4964, 0.5946], ["N", 0.4954, 0.8304, 0.5949], ["N", 0.4969, 0.3311, 0.5958], ["N", 0.6614, 0.6638, 0.5961], ["N", 0.83, 0.9986, 0.5953], ["N", 0.6624, 0.1667, 0.5945], ["N", 0.8251, 0.4999, 0.5958], ["N", 0.9985, 0.8345, 0.5951], ["N", 0.9951, 0.3327, 0.5941], ["Ga", 0.1666, 0.6667, 0.5525], ["Ga", 0.3331, 0.0007, 0.5526], ["Ga", 0.1668, 0.1671, 0.5529], ["Ga", 0.3332, 0.4993, 0.5526], ["Ga", 0.4996, 0.8328, 0.5526], ["Ga", 0.4999, 0.3332, 0.5534], ["Ga", 0.6657, 0.6657, 0.5533], ["Ga", 0.833, 0.9998, 0.5528], ["Ga", 0.6662, 0.1675, 0.5525], ["Ga", 0.8312, 0.4997, 0.5532], ["Ga", 0.9996, 0.8334, 0.5527], ["Ga", 0.9998, 0.3334, 0.5522], ["N", 0.0, 0.5, 0.5387], ["N", 0.1667, 0.8333, 0.5387], ["N", 0.0, 0.0, 0.5387], ["N", 0.1667, 0.3333, 0.5387], ["N", 0.3333, 0.6667, 0.5387], ["N", 0.3333, 0.1667, 0.5387], ["N", 0.5, 0.5, 0.5387], ["N", 0.6667, 0.8333, 0.5387], ["N", 0.5, 0.0, 0.5387], ["N", 0.6667, 0.3333, 0.5387], ["N", 0.8333, 0.6667, 0.5387], ["N", 0.8333, 0.1667, 0.5387], ["Ga", 0.0, 0.5, 0.4962], ["Ga", 0.1667, 0.8333, 0.4962], ["Ga", 0.0, 0.0, 0.4962], ["Ga", 0.1667, 0.3333, 0.4962], ["Ga", 0.3333, 0.6667, 0.4962], ["Ga", 0.3333, 0.1667, 0.4962], ["Ga", 0.5, 0.5, 0.4962], ["Ga", 0.6667, 0.8333, 0.4962], ["Ga", 0.5, 0.0, 0.4962], ["Ga", 0.6667, 0.3333, 0.4962], ["Ga", 0.8333, 0.6667, 0.4962], ["Ga", 0.8333, 0.1667, 0.4962], ["N", 0.1667, 0.6667, 0.4823], ["N", 0.3333, 1.0, 0.4823], ["N", 0.1667, 0.1667, 0.4823], ["N", 0.3333, 0.5, 0.4823], ["N", 0.5, 0.8333, 0.4823], ["N", 0.5, 0.3333, 0.4823], ["N", 0.6667, 0.6667, 0.4823], ["N", 0.8333, 1.0, 0.4823], ["N", 0.6667, 0.1667, 0.4823], ["N", 0.8333, 0.5, 0.4823], ["N", 0.0, 0.8333, 0.4823], ["N", 1.0, 0.3333, 0.4823], ["Ga", 0.1667, 0.6667, 0.4398], ["Ga", 0.3333, 1.0, 0.4398], ["Ga", 0.1667, 0.1667, 0.4398], ["Ga", 0.3333, 0.5, 0.4398], ["Ga", 0.5, 0.8333, 0.4398], ["Ga", 0.5, 0.3333, 0.4398], ["Ga", 0.6667, 0.6667, 0.4398], ["Ga", 0.8333, 1.0, 0.4398], ["Ga", 0.6667, 0.1667, 0.4398], ["Ga", 0.8333, 0.5, 0.4398], ["Ga", 0.0, 0.8333, 0.4398], ["Ga", 1.0, 0.3333, 0.4398], ["N", 0.0, 0.5, 0.4259], ["N", 0.1667, 0.8333, 0.4259], ["N", 0.0, 0.0, 0.4259], ["N", 0.1667, 0.3333, 0.4259], ["N", 0.3333, 0.6667, 0.4259], ["N", 0.3333, 0.1667, 0.4259], ["N", 0.5, 0.5, 0.4259], ["N", 0.6667, 0.8333, 0.4259], ["N", 0.5, 0.0, 0.4259], ["N", 0.6667, 0.3333, 0.4259], ["N", 0.8333, 0.6667, 0.4259], ["N", 0.8333, 0.1667, 0.4259], ["Ga", 0.0, 0.5, 0.3835], ["Ga", 0.1667, 0.8333, 0.3835], ["Ga", 0.0, 0.0, 0.3835], ["Ga", 0.1667, 0.3333, 0.3835], ["Ga", 0.3333, 0.6667, 0.3835], ["Ga", 0.3333, 0.1667, 0.3835], ["Ga", 0.5, 0.5, 0.3835], ["Ga", 0.6667, 0.8333, 0.3835], ["Ga", 0.5, 0.0, 0.3835], ["Ga", 0.6667, 0.3333, 0.3835], ["Ga", 0.8333, 0.6667, 0.3835], ["Ga", 0.8333, 0.1667, 0.3835], ["N", 0.1667, 0.6667, 0.3696], ["N", 0.3333, 1.0, 0.3696], ["N", 0.1667, 0.1667, 0.3696], ["N", 0.3333, 0.5, 0.3696], ["N", 0.5, 0.8333, 0.3696], ["N", 0.5, 0.3333, 0.3696], ["N", 0.6667, 0.6667, 0.3696], ["N", 0.8333, 1.0, 0.3696], ["N", 0.6667, 0.1667, 0.3696], ["N", 0.8333, 0.5, 0.3696], ["N", 0.0, 0.8333, 0.3696], ["N", 1.0, 0.3333, 0.3696], ["H", 0.3333, 1.0, 0.3474], ["H", 0.1667, 0.1667, 0.3474], ["H", 0.3333, 0.5, 0.3474], ["H", 0.5, 0.8333, 0.3474], ["H", 0.6667, 0.6667, 0.3474], ["H", 0.6667, 0.1667, 0.3474], ["H", 0.8333, 0.5, 0.3474], ["H", 0.0, 0.8333, 0.3474], ["H", 1.0, 0.3333, 0.3474], ["Ga", 0.0035, 0.5007, 0.0008], ["Ga", 0.1721, 0.8322, 0.9986], ["Ga", 0.0068, 0.0017, 1.0], ["Ga", 0.171, 0.3334, 0.0017], ["Ga", 0.3374, 0.6692, 0.0004], ["Ga", 0.3356, 0.1684, 0.9998], ["Ga", 0.504, 0.5033, 0.9951], ["Ga", 0.6734, 0.8349, 0.0036], ["Ga", 0.502, 0.0002, 0.0065], ["Ga", 0.6711, 0.34, 0.9971], ["Ga", 0.8358, 0.6674, 0.9981], ["Ga", 0.8398, 0.1658, 0.9986], ["N", 0.171, 0.6671, 0.0141], ["N", 0.3359, 0.0013, 0.0143], ["N", 0.1704, 0.1666, 0.0149], ["N", 0.3399, 0.5025, 0.0132], ["N", 0.5053, 0.8364, 0.0157], ["N", 0.5036, 0.3372, 0.012], ["N", 0.6685, 0.6636, 0.0138], ["N", 0.8409, 0.0038, 0.0146], ["N", 0.6719, 0.1705, 0.0115], ["N", 0.8363, 0.5015, 0.0134], ["N", 0.0047, 0.8324, 0.0126], ["N", 0.0009, 0.3315, 0.0146], ["Ga", 0.1671, 0.6667, 0.0562], ["Ga", 0.3317, 0.0001, 0.0569], ["Ga", 0.1667, 0.1665, 0.0566], ["Ga", 0.3353, 0.5003, 0.0557], ["Ga", 0.5002, 0.8324, 0.0577], ["Ga", 0.5006, 0.335, 0.0549], ["Ga", 0.6664, 0.6642, 0.0559], ["Ga", 0.8354, 0.0015, 0.0566], ["Ga", 0.6696, 0.1696, 0.056], ["Ga", 0.8337, 0.5007, 0.0556], ["Ga", 0.0, 0.8326, 0.0554], ["Ga", 0.0002, 0.3331, 0.0564], ["N", 0.0, 0.5, 0.0703], ["N", 0.1667, 0.8333, 0.0703], ["N", 0.0, 0.0, 0.0703], ["N", 0.1667, 0.3333, 0.0703], ["N", 0.3333, 0.6667, 0.0703], ["N", 0.3333, 0.1667, 0.0703], ["N", 0.5, 0.5, 0.0703], ["N", 0.6667, 0.8333, 0.0703], ["N", 0.5, 0.0, 0.0703], ["N", 0.6667, 0.3333, 0.0703], ["N", 0.8333, 0.6667, 0.0703], ["N", 0.8333, 0.1667, 0.0703], ["Ga", 0.0, 0.5, 0.1127], ["Ga", 0.1667, 0.8333, 0.1127], ["Ga", 0.0, 0.0, 0.1127], ["Ga", 0.1667, 0.3333, 0.1127], ["Ga", 0.3333, 0.6667, 0.1127], ["Ga", 0.3333, 0.1667, 0.1127], ["Ga", 0.5, 0.5, 0.1127], ["Ga", 0.6667, 0.8333, 0.1127], ["Ga", 0.5, 0.0, 0.1127], ["Ga", 0.6667, 0.3333, 0.1127], ["Ga", 0.8333, 0.6667, 0.1127], ["Ga", 0.8333, 0.1667, 0.1127], ["N", 0.1667, 0.6667, 0.1266], ["N", 0.3333, 1.0, 0.1266], ["N", 0.1667, 0.1667, 0.1266], ["N", 0.3333, 0.5, 0.1266], ["N", 0.5, 0.8333, 0.1266], ["N", 0.5, 0.3333, 0.1266], ["N", 0.6667, 0.6667, 0.1266], ["N", 0.8333, 1.0, 0.1266], ["N", 0.6667, 0.1667, 0.1266], ["N", 0.8333, 0.5, 0.1266], ["N", 0.0, 0.8333, 0.1266], ["N", 1.0, 0.3333, 0.1266], ["Ga", 0.1667, 0.6667, 0.1691], ["Ga", 0.3333, 1.0, 0.1691], ["Ga", 0.1667, 0.1667, 0.1691], ["Ga", 0.3333, 0.5, 0.1691], ["Ga", 0.5, 0.8333, 0.1691], ["Ga", 0.5, 0.3333, 0.1691], ["Ga", 0.6667, 0.6667, 0.1691], ["Ga", 0.8333, 1.0, 0.1691], ["Ga", 0.6667, 0.1667, 0.1691], ["Ga", 0.8333, 0.5, 0.1691], ["Ga", 0.0, 0.8333, 0.1691], ["Ga", 1.0, 0.3333, 0.1691], ["N", 0.0, 0.5, 0.183], ["N", 0.1667, 0.8333, 0.183], ["N", 0.0, 0.0, 0.183], ["N", 0.1667, 0.3333, 0.183], ["N", 0.3333, 0.6667, 0.183], ["N", 0.3333, 0.1667, 0.183], ["N", 0.5, 0.5, 0.183], ["N", 0.6667, 0.8333, 0.183], ["N", 0.5, 0.0, 0.183], ["N", 0.6667, 0.3333, 0.183], ["N", 0.8333, 0.6667, 0.183], ["N", 0.8333, 0.1667, 0.183], ["Ga", 0.0, 0.5, 0.2255], ["Ga", 0.1667, 0.8333, 0.2255], ["Ga", 0.0, 0.0, 0.2255], ["Ga", 0.1667, 0.3333, 0.2255], ["Ga", 0.3333, 0.6667, 0.2255], ["Ga", 0.3333, 0.1667, 0.2255], ["Ga", 0.5, 0.5, 0.2255], ["Ga", 0.6667, 0.8333, 0.2255], ["Ga", 0.5, 0.0, 0.2255], ["Ga", 0.6667, 0.3333, 0.2255], ["Ga", 0.8333, 0.6667, 0.2255], ["Ga", 0.8333, 0.1667, 0.2255], ["N", 0.1667, 0.6667, 0.2394], ["N", 0.3333, 1.0, 0.2394], ["N", 0.1667, 0.1667, 0.2394], ["N", 0.3333, 0.5, 0.2394], ["N", 0.5, 0.8333, 0.2394], ["N", 0.5, 0.3333, 0.2394], ["N", 0.6667, 0.6667, 0.2394], ["N", 0.8333, 1.0, 0.2394], ["N", 0.6667, 0.1667, 0.2394], ["N", 0.8333, 0.5, 0.2394], ["N", 0.0, 0.8333, 0.2394], ["N", 1.0, 0.3333, 0.2394], ["H", 0.3333, 1.0, 0.2615], ["H", 0.1667, 0.1667, 0.2615], ["H", 0.3333, 0.5, 0.2615], ["H", 0.5, 0.8333, 0.2615], ["H", 0.6667, 0.6667, 0.2615], ["H", 0.6667, 0.1667, 0.2615], ["H", 0.8333, 0.5, 0.2615], ["H", 0.0, 0.8333, 0.2615], ["H", 1.0, 0.3333, 0.2615], ["O", 0.6578, 0.8423, 0.9126], ["Ti", 0.5258, 0.8472, 0.8879], ["O", 0.84, 0.097, 0.8089], ["O", 0.4497, 0.7771, 0.746], ["N", 0.4596, 0.4653, 0.6513], ["O", 0.5576, 0.0203, 0.808], ["Ti", 0.982, 0.3544, 0.6672], ["O", 0.9021, 0.9076, 0.848], ["O", 0.2755, 0.2716, 0.9113], ["O", 0.6273, 0.8389, 0.8121], ["O", 0.3212, 0.9746, 0.7555], ["N", 0.1553, 0.673, 0.9023], ["Ti", 0.9931, 0.6088, 0.879], ["Ti", 0.428, 0.4513, 0.9161], ["Ti", 0.7246, 0.5103, 0.9344], ["N", 0.0029, 0.0606, 0.9042], ["O", 0.0088, 0.0037, 0.9599], ["O", 0.7033, 0.8543, 0.7592], ["Sc", 0.8902, 0.9179, 0.7399], ["Ti", 0.9009, 0.4658, 0.786], ["O", 0.3925, 0.7097, 0.9628], ["Ti", 0.7913, 0.1069, 0.7193], ["N", 0.1844, 0.9651, 0.91], ["Ti", 0.5925, 0.6543, 0.8], ["O", 0.5386, 0.5783, 0.7608], ["O", 0.59, 0.4755, 0.8969], ["Ti", 0.0002, 0.6709, 0.6644], ["Ti", 0.7054, 0.9999, 0.7827], ["Sc", 0.4706, 0.9658, 0.7295], ["N", 0.2425, 0.4686, 0.7514], ["Ti", 0.6491, 0.1472, 0.6715], ["O", 0.5997, 0.2896, 0.8502], ["Ti", 0.1113, 0.2438, 0.8863], ["O", 0.821, 0.579, 0.8473], ["O", 0.4007, 0.6398, 0.802], ["O", 0.7444, 0.7612, 0.7121], ["O", 0.2893, 0.7908, 0.7994], ["O", 0.0579, 0.5105, 0.8568], ["O", 0.1082, 0.9139, 0.8108], ["Ti", 0.5711, 0.198, 0.8149], ["O", 0.815, 0.2564, 0.697], ["N", 0.5195, 0.53, 0.9523], ["N", 0.3089, 0.1462, 0.6514], ["N", 0.4086, 0.607, 0.9064], ["Sc", 0.2166, 0.1307, 0.8148], ["O", 0.9001, 0.1069, 0.7551], ["O", 0.8996, 0.4392, 0.7479], ["O", 0.6603, 0.8334, 0.6492], ["N", 0.6338, 0.9875, 0.6978], ["O", 0.9063, 0.0323, 0.7029], ["Ti", 0.045, 0.5541, 0.7234], ["Sc", 0.0829, 0.2802, 0.7708], ["O", 0.1427, 0.2623, 0.81], ["Ti", 0.1755, 0.0967, 0.9345], ["O", 0.3433, 0.8548, 0.695], ["O", 0.0359, 0.7854, 0.8638], ["Ti", 0.252, 0.8453, 0.9228], ["Ti", 0.0688, 0.965, 0.8781], ["O", 0.2277, 0.4128, 0.8601], ["O", 0.8516, 0.5271, 0.906], ["O", 0.1375, 0.3369, 0.6493], ["Ti", 0.3352, 0.4929, 0.6701], ["Ti", 0.1453, 0.8197, 0.7784], ["O", 0.4393, 0.9098, 0.9113], ["Ti", 0.5276, 0.7094, 0.9423], ["O", 0.8573, 0.7062, 0.6504], ["Ti", 0.0769, 0.3615, 0.8353], ["N", 0.963, 0.2091, 0.8578], ["Ti", 0.577, 0.7065, 0.7321], ["Sc", 0.8226, 0.8627, 0.6728], ["O", 0.8611, 0.1627, 0.9574], ["Ti", 0.9297, 0.7626, 0.826], ["Ti", 0.2193, 0.5507, 0.8876], ["O", 0.8183, 0.1871, 0.6472], ["O", 0.3104, 0.1462, 0.9611], ["Ti", 0.2152, 0.042, 0.7393], ["N", 0.0945, 0.3833, 0.908], ["O", 0.1699, 0.8305, 0.6489], ["O", 0.0004, 0.0142, 0.6494], ["O", 0.5593, 0.5285, 0.8299], ["N", 0.9815, 0.5006, 0.6486], ["O", 0.1569, 0.6755, 0.7531], ["N", 0.0568, 0.894, 0.7541], ["Ti", 0.0225, 0.3421, 0.9455], ["O", 0.689, 0.843, 0.9644], ["O", 0.4983, 0.3811, 0.7191], ["Ti", 0.8276, 0.0281, 0.8457], ["O", 0.6343, 0.2986, 0.6516], ["O", 0.0085, 0.4798, 0.9617], ["O", 0.088, 0.4455, 0.6989], ["O", 0.8228, 0.6541, 0.9582], ["O", 0.4554, 0.6362, 0.6987], ["O", 0.3362, 0.6437, 0.6483], ["Ti", 0.301, 0.6399, 0.7676], ["Ti", 0.3416, 0.3718, 0.7346], ["N", 0.2272, 0.209, 0.7548], ["O", 0.6583, 0.0801, 0.7516], ["O", 0.7839, 0.7273, 0.8024], ["O", 0.1602, 0.3247, 0.9623], ["O", 0.2136, 0.8324, 0.9607], ["N", 0.9928, 0.658, 0.7025], ["O", 0.4104, 0.1821, 0.8058], ["O", 0.7241, 0.339, 0.7966], ["O", 0.4996, 0.9922, 0.6479], ["O", 0.0216, 0.4068, 0.7977], ["Sc", 0.4859, 0.3178, 0.6788], ["O", 0.2663, 0.317, 0.6946], ["Ti", 0.4396, 0.8134, 0.82], ["Ti", 0.1615, 0.1383, 0.6726], ["Ti", 0.6398, 0.4668, 0.8567], ["O", 0.6637, 0.9807, 0.865], ["O", 0.4886, 0.13, 0.6944], ["O", 0.3933, 0.7539, 0.8574], ["Ti", 0.3078, 0.982, 0.6751], ["Sc", 0.84, 0.9843, 0.9369], ["N", 0.1852, 0.0169, 0.6976], ["Sc", 0.4836, 0.8151, 0.672], ["O", 0.676, 0.3633, 0.9574], ["O", 0.1828, 0.122, 0.8583], ["O", 0.9812, 0.657, 0.7967]]}, "definitions": "The barrier for holes is the channel's valence edge less the insulator's, and that for electrons is the insulator's conduction edge less the channel's. By our own rule, the glass's valence edge passes over one filled level for every 20 anions, which in oxides usually puts it 0.2 to 0.7 eV under the highest, and with nitrogen can put it further. Its conduction edge passes over up to as many empty levels that are spread over fewer than ten atoms.", "run_times": ["r²SCAN and HSE06 on the channel's crystal (4 atoms): 11 s on 16 vCPUs (Intel Xeon).", "melt, quench and vibrations of the glass with PET-MAD, 6 runs (109 atoms): 1,769 to 2,134 s each on 4 vCPUs (AMD EPYC).", "r²SCAN relaxation of the glass in the DFT code, 6 runs (109 atoms): 274 to 706 s each on 16 vCPUs (Intel Xeon).", "levels of the glass in the DFT code, once with HSE06 and twice with dielectric-dependent PBE0, 6 runs (109 atoms): 483 to 839 s each on 16 vCPUs (Intel Xeon).", "melt and quench of the insulator on the channel with PET-MAD, 10 runs (288 atoms): 1,456 to 1,763 s each on 16 vCPUs (AMD EPYC).", "r²SCAN relaxation of the stack in the DFT code, 10 runs (378 atoms): 336 to 962 s each on 16 vCPUs (AMD EPYC, Intel Xeon)."]}